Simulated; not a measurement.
{"formula": "RbCH4", "space_group": "Pnma", "property": "optical response and colour of a metal", "method": {"name": "r²SCAN+rVV10", "program": "dft", "known_error": "In our tests on 21 metals, its reflectance near 633 nm missed the measured one by 4 percentage points in the median, but by 19 to 28 in copper, TiN and AuAl₂, and in an earlier test by 38 in VN."}, "notes": ["The spectrum is that of independent particles, without local fields or spin–orbit coupling. The free electrons' damping isn't calculated, but taken as 0.1 eV. The transitions between bands are smeared by 0.1 eV, and their lifetimes, which would smooth peaks and dips, are left out.", "A reflectance is a flat surface's at normal incidence, and the colour is that of its mirror reflection in daylight. They and ε are means over polarisations. The film is free-standing and has that mean ε, and the sunlight is AM1.5G. The sphere is far smaller than the wavelength, and a value for a range is a mean over photon energy.", "The lowest plasmon is taken as the first energy at which ε₁ rises through zero with an ε₂ under 2, or under 5 if that zero is sharp. The strongest peak of energy loss can lie far higher."], "caution": "The crystal's structure or ground state is in some doubt; see the notes after the results.", "values": {"unscreened_plasma_energy_of_free_electrons_eV": 2.61, "least_unscreened_plasma_energy_over_polarisations_eV": 0.75, "polarisation_of_plasmon_and_onset": "along c", "lowest_plasmon_eV": 2.46, "interband_onset_eV": 12.23, "width_of_clear_window_above_plasmon_eV": 9.77, "reflectance_percent": {"450 nm": 16, "550 nm": 65, "633 nm": 81, "650 nm": 82}, "permittivity_at_633_nm": {"ε1": -1.4, "ε2": 0.31}, "interband_ε2": {"0.5 eV": 0.01, "0.75 eV": 2.8, "1 eV": 11, "1.25 eV": 2.8, "1.5 eV": 1.2, "2 eV": 0.19, "3 eV": 0.13, "5 eV": 0.13}, "plasmonic_quality_−ε1/ε2_at_633_nm": 4.5, "colour_CIELAB": {"L*": 84, "a*": 0, "b*": 57, "C*": 57}, "sunlight_absorbed_by_an_opaque_piece_percent": 34, "daylight_through_a_10_nm_film_percent": 97, "width_of_hyperbolic_range_eV": 0.54, "absorption_of_a_small_sphere_in_water_um2_per_um3": {"400 to 700 nm": 12, "700 to 1350 nm": 55}, "mean_interband_ε2_from_800_to_2500_nm": 4.1}, "structure": {"cell": {"a": 24.783, "b": 4.806, "c": 4.753}, "sites": [["Rb", "4c", 0.1725, 0.25, -0.3019], ["C", "4c", 0.0301, 0.25, 0.7162], ["H", "4c", 0.0439, 0.25, 0.4984], ["H", "4c", 0.4861, 0.25, 0.7815], ["H", "8d", 0.0448, 0.0643, 0.8235]], "relaxed_in": "r²SCAN+rVV10", "starting_structure": "a calculated one from the Alexandria database"}, "ground_state": {"method": "r²SCAN+rVV10", "program": "dft", "energy_above_hull_meV_per_atom": 64, "magnetic_order": "none"}, "notes_on_the_results": {"notes": ["The free electrons' plasma energy is 2.61 eV (0.7 along a, 3.1 along b and 3.2 along c). The plasmon is given for light polarised along c, where the crystal conducts best. With the transitions between bands, the lowest plasmon lies at 2.46 eV, where that polarisation's ε₁ rises through zero and ε₂, with the free electrons' part, is 0.20. By axis, the lowest plasmons are: 2.73 eV (a zero at 0.21 eV is too damped) along a, 2.45 eV along b and 2.46 eV along c.", "Up to 8 eV, the mean ε₂ of the transitions between bands has a local peak of 11 at 1.0 eV. For light polarised along c, the ε₂ of the transitions between bands first reaches 1 at 12.23 eV. It stays under 1 from the plasmon up to 12.23 eV, which is a clear window of 9.77 eV.", "Between 0.5 and 5 eV, a small sphere of it in water absorbs with its most prominent peak at 1.38 eV, where its cross-section for each volume is 239 μm² per μm³ and ε is −3.5 + 0.42i for the polarisation that absorbs most. The sphere's plasmon needs ε₁ near −3.5 and a small ε₂.", "From 0.3 eV, the lowest energy that is looked at, to 0.84 eV the crystal is hyperbolic: ε₁ is negative for one polarisation and positive for another, and in both larger in size than ε₂. The loss matters least at 0.68 eV, where ε is 20 + 2.6i along a, −19 + 3.1i along b and −19 + 3.1i along c. Its upper end is set by the positive ε₁, and just beyond it ε is 22 + 23i along a.", "The remaining notes are on the crystal's structure and ground state.", "The crystal's relaxation moved far from the starting structure."]}, "run_times": {"this_property": ["r²SCAN+rVV10 single point with independent-particle optics (24 atoms, 128 k-points, 64-point k-mesh for the optics, 194 bands, k·p interpolation between the k-points): 62 s on 16 vCPUs (Intel Xeon)."]}}